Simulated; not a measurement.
{"formula": "Rb2GeF6", "space_group": "P-3m1", "property": "lattice thermal conductivity", "of": {"temperature_K": 600}, "method": {"name": "the phonons' Boltzmann equation with three-phonon, four-phonon and isotope scattering, and wave-like tunnelling between branches, on forces from r²SCAN", "program": "The DFT code, phono3py 4.13 and FourPhonon 1.3, with our own scripts for the force constants", "known_error": "In our tests near 300 K, some in PBEsol, crystals that were too anharmonic for this method or had imaginary modes came out at 0.3 to 4 times the measured value."}, "notes": ["Wavevectors q are in the reciprocal axes of the conventional cell.", "The remaining notes are on the crystal's structure and ground state.", "The gap of a halide in r²SCAN is typically 25 to 35% too narrow, by our tests."], "caution": "Some of these results are doubtful; see the notes after them.", "structure": {"cell": {"a": 5.828, "c": 4.771}, "sites": [["Rb", "2d", "1/3", "2/3", 0.3018], ["Ge", "1a", 0, 0, 0], ["F", "6i", 0.1481, 0.8519, 0.7868]], "relaxed_in": "r²SCAN", "starting_structure": "a measured one from the Crystallography Open Database"}, "values": {"conductivity_W_per_m_K": null}, "ground_state": {"method": "r²SCAN", "program": "dft", "energy_above_hull_meV_per_atom": 0, "magnetic_order": "none"}, "notes_on_the_results": {"notes": ["The conductivity isn't settled, since at 600 K the calculated widths of its phonons are on average 13.5% of their frequencies, and we trust this perturbation theory only up to 8%. Without four-phonon scattering, whose calculated rates are unsure once they are so high, the mean width would be 3.5%. The fitted force constants give no imaginary phonon.", "The solution itself came to 0.69 W/(m K), as a mean over directions. That and the figures below may be far off, and count as no values. In our tests, crystals that were too anharmonic mostly came out at 0.4 to 0.9 times their measured conductivities, but CuI at 4 times. The force constants were fitted to the forces in 100 randomly displaced supercells, with Born charges found by perturbation theory with r²SCAN.", "By direction, the solution came to 0.73 W/(m K) in the plane of a and b, and 0.59 along c.", "The heat capacity is 2.53 MJ/(m³ K). In displacements as large as classical thermal motion's, the cubic forces are 26% of the harmonic ones. The strongest bonds set that figure, which says little of a loosely held atom. Over all the modes, most of which carry little heat, the phonons' widths are on average 13.5% of their frequencies, and would be 3.5% without four-phonon scattering. Four-phonon collisions make 39% of the scattering of those that carry the heat.", "Half of the heat is carried by phonons below 50 cm⁻¹, and nine tenths below 346, in a spectrum that reaches 633 and whose widest gap runs from 374 to 459. Half is carried by free paths of over 2.4 nm, in modes that hold 1.9% of the heat capacity. Half is carried by phonons that are faster than 1.8 km/s, and half by those that live longer than 1.4 ps. These medians follow whichever modes still carry the heat, so more scattering can raise them.", "By frequency, in steps of 50 cm⁻¹ from zero, the shares of the heat are 50, 29, 4, 0, 1, 0, 7 and 5%, with 5% above 400. By branch, counted from the lowest at each wavevector, the first 6 carry 20, 25, 24, 3, 3 and 3%, and the other 21 together 23%.", "These are the 8 modes with the largest shares of the heat on this mesh of 1,053 wavevectors, each with its number of equivalent wavevectors, its frequency, speed and lifetime, and their joint share: branch 3 at q = (1/9, 0, 0), ×6, 28 cm⁻¹, 3.7 km/s, 4.5 ps, 5.1%; branch 2 at q = (1/9, 0, 0), ×6, 15 cm⁻¹, 2.1 km/s, 7.2 ps, 2.6%; branch 3 at q = (0, 1/9, 1/13), ×6, 33 cm⁻¹, 3.6 km/s, 2.5 ps, 2.1%; branch 3 at q = (1/9, 0, 1/13), ×6, 29 cm⁻¹, 3.2 km/s, 3.0 ps, 2.0%; branch 3 at q = (1/9, 1/9, 1/13), ×12, 48 cm⁻¹, 3.2 km/s, 1.8 ps, 2.0%; branch 3 at q = (1/9, 1/9, 0), ×6, 46 cm⁻¹, 3.4 km/s, 3.0 ps, 1.9%; branch 3 at q = (0, 0, 1/13), ×2, 17 cm⁻¹, 3.2 km/s, 8.4 ps, 1.7%; branch 2 at q = (1/9, 1/9, 1/13), ×12, 30 cm⁻¹, 2.3 km/s, 2.3 ps, 1.3%. The modes nearest Γ also stand for the longer waves that the mesh misses, so their shares, and those of the lowest frequencies, depend on the mesh. The four-phonon rates are sampled at random, so the lifetime and share of a mode that is scattered mostly that way can be far off.", "It would be 89% higher without four-phonon scattering, the same with one isotope of each element, and the same by relaxation times. The rise without four-phonon scattering is more than those collisions' share suggests, partly since it rests on modes with little other scattering, which are sampled coarsely. Tunnelling between modes gives 41% of it, or 0.28 W/(m K), which is left out of the shares of the heat above. Our own correction for the longest sound waves, which phono3py's mesh samples poorly, gives 5% of the conductivity. In grains of 100 nm, whose walls scatter every phonon, it is 0.67 W/(m K), or 97% as much. That includes 0.28 W/(m K) of tunnelling, which was calculated again with the walls' scattering added to the modes' widths. Of the heat in those grains, tunnelling aside, half is carried below 51 cm⁻¹ and nine tenths below 348, and the lowest three branches carry 67%. With tunnelling, the conductivity within such a grain is 0.71 W/(m K) along a, 0.71 along b and 0.58 along c. Tunnelling isn't calculated again for the mean values without four-phonon scattering and with one isotope of each element, but is held at 0.28 W/(m K).", "By the fitted force constants, the lowest optical mode at Γ is 72 cm⁻¹, moving the atoms mostly along c, with 100% of its kinetic energy on Rb; and the lowest mode of the waves that double the cell, at M, is 47 cm⁻¹, moving the atoms mostly along c, with 50% of its kinetic energy on F, 32% on Ge and 18% on Rb. A mode can be low because its atoms are heavy, so these shares needn't show which atom is held most loosely.", "At 600 K its phonons are strongly damped. Heat then also shifts their frequencies, which is left out, and can change the value by a third or more.", "A separate calculation of its harmonic spectrum, by frozen waves, found no imaginary mode at its own wavevectors."]}, "run_times": {"this_property": ["Drawing of randomly displaced supercells: 1 s on 4 vCPUs (AMD EPYC).", "r²SCAN single point, 70 runs: from 8 s (36 atoms, 3 k-points) to 22 s (45 atoms, 2×2×2 k-mesh) on 4 vCPUs (AMD EPYC), summing to 16 min.", "r²SCAN single point, 34 runs (45 atoms): from 7 s (9 k-points) to 13 s (12 k-points) on 16 vCPUs (AMD EPYC), summing to 5.2 min.", "r²SCAN DFPT permittivity and Born charges with their ground state (9 atoms, 80 k-points, further k-points of its own for the field's response): 12 s on 4 vCPUs (AMD EPYC).", "phono3py and FourPhonon, phonon Boltzmann transport with three-phonon scattering and randomly sampled four-phonon processes, after a fit of force constants to given forces (9 atoms, 1,053 three-phonon q-points): 3.0 min on 16 vCPUs (AMD EPYC).", "Together these used 3.3 vCPU-hours."]}}